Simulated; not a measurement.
{"material": "amorphous SiO₂/largely crystalline HfO₂ with an oxide layer of 50% Rb and 50% Ta", "family": "dipole layers between amorphous silica and largely crystalline hafnia", "design": {"dopant": "Rb", "codopant": "Ta", "share": 50}, "added_cations_1e14_per_cm2": {"Rb": 3.63, "Ta": 3.63}, "method": "Learned potentials made this structure. NEP89 quenched the two films, and PET-MAD relaxed them, and then, with every mass set to 25 u, melted the middle of the stack at 5000 K, held it at 3200 K for 4.5 ps, cooled it to 1400 K in 9 ps and then to 100 K, and relaxed it. r²SCAN at 500 eV (PAW, Γ point, dipole correction) then relaxed it for up to 12 steps, towards 0.12 eV/Å. Atoms tagged 0 stayed where the potentials put them, and those tagged 2 moved as one body. The undoped stacks' and crystalline oxides' values were calculated beforehand in the DFT code, with the same PAW files. A threshold shift is the vacuum step of a blank, which is the same stack with a layer of HfO₂, less this stack's.", "check_against_measurements": "This method missed its check: for six elements, differences between mean shifts were 0.32 V off, where 0.25 was allowed and predicting no change gives 0.44. That supports a large change's direction, and not its size. The other quantities are unchecked. No measured shift was compared for Rb.", "limits": "There is no silicon channel, gate metal or fixed charge, and the layer was put at the interface by hand. The potentials have no explicit long-range electrostatics. PET-MAD's energies favour large dipoles more than r²SCAN's do, so it probably exaggerates differences between layers. The slab's free faces can set its gap. The melt's height is fixed by an assumed volume for each oxide, which the added thickness mostly repeats.", "note": "This is one small glass. Its step scatters from glass to glass by 0.6 to 1.2 V, depending on the layer, so only the mean of many is a prediction. A state's shares are as the DFT code divides it among the atoms, and another division would give other shares.", "zero_of_the_shifts": "The blank only adds HfO₂ to HfO₂, which should shift nothing, yet its vacuum step lies 0.26 ± 0.05 V from that of the stack with no layer, for an unknown cause. So the zero of these shifts is unsure by about that much, and those from the blank were mostly more negative than the measured ones.", "threshold_shift_of_all_cells_V": {"mean": -1.18, "standard_error": 0.084, "cells": 128, "mean_from_the_stack_with_no_layer": -0.916}, "r2SCAN": {"vacuum_step_hafnia_less_silica_eV": -0.382, "slab_gap_eV": 4.062, "highest_filled_state_shares": {"O": 0.96, "Si": 0.0, "Hf": 0.01, "Ta": 0.02, "Rb": 0.0}, "lowest_empty_state_shares": {"O": 0.31, "Si": 0.02, "Hf": 0.04, "Ta": 0.62, "Rb": 0.0}, "threshold_shift_V": -1.459, "largest_force_left_eV_per_angstrom": 0.109, "dopants": {"Rb": {"effective_coordination_number": 6.27, "oxygen_bond_angstrom": 2.999, "share_of_its_oxygens_on_Si": 0.57, "share_of_its_oxygens_on_Hf": 0.3}, "Ta": {"effective_coordination_number": 4.75, "oxygen_bond_angstrom": 1.923, "share_of_its_oxygens_on_Si": 0.28, "share_of_its_oxygens_on_Hf": 0.56}}, "Si_O_Si_bridges": 44, "oxygens_on_one_Si": 8, "O_O_bonds": 0}, "structure_from_the_learned_potentials": {"cell_angstrom": [10.5, 10.5, 30.0], "elements": "O Si O Si O O Si Si O Si O Si O O O O Si O O O O Si Si O O O Si O O O O O Si O O O O Si O O O O Si O O Si Si Si O O O Si O O Si O O O O O O Si Si O O O O O Si Si Si Si O Hf O O Hf O O O Hf Hf O O O Hf O Hf O Hf O O Hf O O O O Hf O O O O O Hf Hf O O Hf Hf O O Hf Hf O Hf O O Hf O O O O O O O O Hf O Hf O Hf O O O O O O Hf O O O Hf Hf Hf Ta Ta O O Rb O O Ta O O O Ta O Rb O O O Rb Rb O", "tags": "00111000011111000101011110011001010101110110101111110011011000000000001111222222211212111121222212111111212122222222212111122221112212121111211111111111111111111111", "positions_angstrom": [[10.264, 2.8, 5.606], [2.263, 7.018, 7.15], [2.51, 4.573, 12.895], [9.242, 0.392, 12.491], [3.3, 6.117, 10.943], [3.798, 2.827, 8.395], [10.419, 5.594, 7.646], [8.931, 3.667, 6.114], [3.517, 6.931, 6.147], [6.811, 6.819, 13.902], [4.372, 3.471, 11.048], [3.467, 2.564, 9.98], [7.352, 3.799, 11.113], [6.978, 9.188, 10.541], [2.628, 7.058, 8.73], [5.298, 7.05, 7.971], [6.586, 6.3, 8.563], [10.194, 0.228, 13.764], [7.691, 7.498, 8.628], [8.706, 6.162, 10.718], [1.378, 5.684, 6.967], [1.098, 1.662, 17.254], [6.521, 9.367, 12.1], [9.267, 2.45, 10.077], [2.545, 8.802, 11.128], [4.754, 1.205, 6.454], [3.985, 2.627, 6.791], [10.136, 0.211, 11.106], [7.222, 7.783, 17.276], [5.816, 10.239, 8.424], [1.142, 0.468, 6.236], [6.268, 8.071, 13.012], [9.658, 3.0, 8.676], [5.029, 10.104, 12.006], [2.437, 2.69, 6.242], [4.668, 4.787, 17.297], [10.167, 6.987, 8.422], [7.314, 5.394, 11.203], [2.149, 3.492, 10.365], [7.888, 10.008, 12.717], [7.506, 3.908, 5.328], [9.805, 8.47, 10.281], [7.122, 10.362, 9.42], [3.308, 9.922, 7.546], [2.112, 2.153, 18.448], [5.055, 7.336, 6.384], [10.141, 9.942, 9.643], [9.039, 7.268, 9.544], [6.246, 5.855, 10.081], [6.968, 1.278, 10.264], [8.697, 10.325, 8.865], [3.038, 4.508, 11.429], [1.452, 8.335, 6.642], [1.031, 9.946, 8.642], [3.236, 7.535, 10.156], [3.481, 0.9, 10.342], [5.306, 8.948, 6.16], [4.478, 8.602, 9.922], [6.986, 5.668, 12.746], [5.923, 6.235, 5.518], [10.247, 4.506, 8.828], [1.723, 9.815, 7.221], [6.281, 4.722, 6.089], [6.855, 5.044, 7.579], [4.933, 3.802, 6.161], [8.547, 2.899, 7.497], [9.44, 5.187, 6.424], [0.447, 2.175, 8.091], [0.943, 2.064, 6.521], [4.836, 10.209, 7.118], [3.867, 9.854, 10.844], [7.96, 2.347, 10.989], [5.509, 1.219, 15.558], [0.676, 9.147, 19.223], [0.622, 6.389, 24.608], [0.616, 8.831, 24.67], [9.371, 2.443, 24.247], [2.367, 6.438, 22.65], [4.117, 6.388, 24.607], [2.368, 1.191, 22.666], [2.367, 7.684, 24.239], [4.341, 4.228, 19.314], [9.893, 8.686, 15.84], [9.368, 9.163, 22.857], [7.652, 5.431, 17.0], [5.87, 2.443, 24.248], [4.139, 0.036, 21.03], [5.646, 1.344, 20.526], [7.492, 0.484, 20.914], [2.292, 6.505, 20.452], [5.865, 6.442, 22.649], [3.874, 2.572, 20.455], [0.621, 5.025, 23.132], [2.368, 3.909, 22.85], [7.619, 8.831, 24.672], [0.619, 3.587, 24.666], [5.206, 0.649, 18.605], [9.368, 7.687, 24.24], [7.663, 5.346, 20.975], [8.229, 6.984, 14.644], [10.323, 5.847, 16.184], [4.583, 7.691, 17.458], [0.718, 2.428, 20.657], [9.429, 6.497, 20.505], [4.118, 10.277, 23.148], [8.914, 2.867, 19.686], [9.371, 6.439, 22.653], [0.524, 3.795, 19.222], [7.62, 10.279, 23.15], [5.87, 3.913, 22.853], [7.62, 1.145, 24.625], [2.369, 2.44, 24.248], [0.618, 10.277, 23.148], [9.372, 3.909, 22.848], [7.622, 5.025, 23.129], [0.622, 1.144, 24.624], [4.117, 8.829, 24.668], [9.425, 1.217, 20.598], [4.12, 1.143, 24.623], [5.988, 8.763, 19.526], [4.151, 5.291, 20.979], [6.116, 3.168, 19.694], [2.327, 4.887, 19.097], [5.87, 9.167, 22.86], [7.622, 3.588, 24.662], [5.869, 1.195, 22.666], [5.868, 7.685, 24.239], [4.038, 7.701, 20.596], [7.84, 9.054, 18.728], [6.028, 5.766, 19.056], [4.118, 5.025, 23.131], [2.368, 9.164, 22.857], [7.949, 7.88, 20.554], [9.37, 1.19, 22.667], [0.683, 10.433, 20.996], [7.617, 6.39, 24.603], [1.411, 1.481, 15.658], [2.385, 1.222, 20.447], [9.583, 7.831, 18.383], [2.215, 7.736, 18.782], [4.118, 3.586, 24.664], [7.674, 4.211, 18.785], [4.021, 8.917, 19.006], [6.078, 6.987, 20.654], [5.801, 6.31, 16.987], [6.328, 1.233, 17.129], [0.634, 0.039, 17.383], [0.607, 5.197, 21.001], [9.038, 3.501, 15.135], [5.729, 6.409, 15.046], [7.258, 2.845, 17.324], [0.582, 10.097, 15.383], [8.569, 1.893, 12.424], [7.621, 10.426, 17.228], [2.447, 10.19, 19.133], [9.035, 7.041, 16.467], [1.948, 9.129, 14.849], [2.463, 6.286, 16.084], [9.521, 5.206, 18.94], [10.48, 2.816, 17.478], [9.408, 10.251, 19.269], [3.557, 2.012, 13.853], [0.787, 7.059, 12.89], [0.571, 7.734, 20.698]]}, "structure_after_r2SCAN": {"cell_angstrom": [10.5, 10.5, 30.0], "elements": "O Si O Si O O Si Si O Si O Si O O O O Si O O O O Si Si O O O Si O O O O O Si O O O O Si O O O O Si O O Si Si Si O O O Si O O Si O O O O O O Si Si O O O O O Si Si Si Si O Hf O O Hf O O O Hf Hf O O O Hf O Hf O Hf O O Hf O O O O Hf O O O O O Hf Hf O O Hf Hf O O Hf Hf O Hf O O Hf O O O O O O O O Hf O Hf O Hf O O O O O O Hf O O O Hf Hf Hf Ta Ta O O Rb O O Ta O O O Ta O Rb O O O Rb Rb O", "tags": "00111000011111000101011110011001010101110110101111110011011000000000001111222222211212111121222212111111212122222222212111122221112212121111211111111111111111111111", "positions_angstrom": [[10.264, 2.8, 5.606], [2.263, 7.018, 7.15], [2.574, 4.592, 12.89], [9.223, 0.398, 12.45], [3.333, 6.112, 10.911], [3.798, 2.827, 8.395], [10.419, 5.594, 7.646], [8.931, 3.667, 6.114], [3.517, 6.931, 6.147], [6.92, 6.803, 13.759], [4.396, 3.475, 11.025], [3.475, 2.561, 9.981], [7.332, 3.777, 10.968], [7.018, 9.189, 10.488], [2.628, 7.058, 8.73], [5.298, 7.05, 7.971], [6.586, 6.3, 8.563], [10.211, 0.286, 13.688], [7.691, 7.498, 8.628], [8.72, 6.13, 10.666], [1.378, 5.684, 6.967], [1.384, 1.61, 16.969], [6.544, 9.352, 12.038], [9.294, 2.436, 10.074], [2.55, 8.811, 11.093], [4.754, 1.205, 6.454], [3.985, 2.627, 6.791], [10.109, 0.221, 11.06], [7.416, 7.712, 17.071], [5.816, 10.239, 8.424], [1.142, 0.468, 6.236], [6.314, 7.987, 12.829], [9.658, 3.0, 8.676], [5.06, 10.1, 11.964], [2.437, 2.69, 6.242], [4.862, 4.694, 17.009], [10.167, 6.987, 8.422], [7.335, 5.359, 11.143], [2.164, 3.494, 10.373], [7.889, 9.994, 12.688], [7.506, 3.908, 5.328], [9.798, 8.47, 10.269], [7.146, 10.357, 9.375], [3.308, 9.922, 7.546], [2.42, 2.099, 18.142], [5.055, 7.336, 6.384], [10.134, 9.937, 9.618], [9.038, 7.268, 9.534], [6.236, 5.869, 10.076], [6.982, 1.27, 10.199], [8.711, 10.313, 8.8], [3.071, 4.517, 11.414], [1.452, 8.335, 6.642], [1.031, 9.946, 8.642], [3.248, 7.54, 10.151], [3.493, 0.9, 10.327], [5.306, 8.948, 6.16], [4.497, 8.596, 9.911], [7.087, 5.573, 12.697], [5.923, 6.235, 5.518], [10.247, 4.506, 8.828], [1.723, 9.815, 7.221], [6.281, 4.722, 6.089], [6.855, 5.044, 7.579], [4.933, 3.802, 6.161], [8.547, 2.899, 7.497], [9.44, 5.187, 6.424], [0.447, 2.175, 8.091], [0.943, 2.064, 6.521], [4.836, 10.209, 7.118], [3.876, 9.85, 10.831], [7.955, 2.333, 10.938], [5.807, 1.084, 15.272], [0.897, 9.073, 18.946], [0.841, 6.311, 24.289], [0.836, 8.753, 24.351], [9.591, 2.365, 23.928], [2.587, 6.36, 22.33], [4.337, 6.31, 24.287], [2.588, 1.113, 22.346], [2.587, 7.606, 23.919], [4.538, 4.115, 19.012], [10.122, 8.629, 15.614], [9.588, 9.085, 22.537], [7.852, 5.385, 16.697], [6.09, 2.365, 23.928], [4.358, -0.055, 20.708], [5.861, 1.247, 20.212], [7.714, 0.387, 20.569], [2.51, 6.438, 20.137], [6.085, 6.364, 22.33], [4.117, 2.491, 20.204], [0.84, 4.947, 22.812], [2.588, 3.831, 22.531], [7.839, 8.753, 24.352], [0.839, 3.509, 24.347], [5.396, 0.534, 18.295], [9.588, 7.609, 23.921], [7.888, 5.245, 20.653], [8.343, 7.066, 14.441], [10.503, 5.818, 15.79], [4.779, 7.626, 17.21], [0.942, 2.346, 20.322], [9.634, 6.417, 20.193], [4.338, 10.199, 22.828], [9.144, 2.8, 19.368], [9.591, 6.361, 22.334], [0.743, 3.747, 18.925], [7.84, 10.201, 22.831], [6.09, 3.835, 22.533], [7.84, 1.067, 24.305], [2.589, 2.362, 23.929], [0.838, 10.199, 22.829], [9.592, 3.831, 22.529], [7.842, 4.947, 22.81], [0.842, 1.066, 24.305], [4.336, 8.751, 24.349], [9.651, 1.148, 20.282], [4.34, 1.065, 24.304], [6.186, 8.706, 19.292], [4.387, 5.212, 20.658], [6.326, 3.012, 19.263], [2.547, 4.822, 18.797], [6.09, 9.089, 22.541], [7.842, 3.51, 24.343], [6.089, 1.117, 22.346], [6.088, 7.607, 23.919], [4.236, 7.627, 20.307], [8.03, 9.004, 18.499], [6.236, 5.648, 18.775], [4.338, 4.947, 22.812], [2.587, 9.086, 22.538], [8.148, 7.786, 20.27], [9.589, 1.112, 22.348], [0.904, 10.364, 20.69], [7.837, 6.312, 24.283], [1.703, 1.413, 15.381], [2.612, 1.154, 20.15], [9.789, 7.75, 18.121], [2.419, 7.67, 18.483], [4.338, 3.508, 24.345], [7.9, 4.117, 18.447], [4.239, 8.877, 18.74], [6.264, 6.897, 20.356], [5.988, 6.243, 16.776], [6.564, 1.19, 16.866], [0.887, -0.0, 17.12], [0.81, 5.114, 20.679], [9.356, 3.427, 14.854], [5.821, 6.377, 14.857], [7.568, 2.78, 16.953], [0.792, 10.057, 15.138], [8.522, 1.887, 12.384], [7.827, 10.371, 16.993], [2.658, 10.125, 18.847], [9.238, 6.99, 16.248], [2.102, 9.09, 14.472], [2.704, 6.208, 15.681], [9.741, 5.14, 18.598], [10.759, 2.76, 17.174], [9.639, 10.176, 18.967], [3.865, 2.13, 13.782], [0.658, 7.007, 12.89], [0.783, 7.654, 20.406]]}, "run_times": ["melt and quench of 2 cells with the learned potential PET-MAD, 64 runs (164 atoms): 2,657 to 6,683 s each on 4 vCPUs (AMD EPYC, Intel Xeon).", "r²SCAN relaxation, 128 runs (164 atoms): 102 to 1,099 s each on 16 vCPUs (AMD EPYC, Intel Xeon).", "HSE06 single point, 4 runs (164 atoms): 450 to 1,037 s each on 16 vCPUs (AMD EPYC, Intel Xeon)."]}